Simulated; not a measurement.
{"formula": "V2MnCoIr2Ga2", "space_group": "P-4m2", "property": "plasma frequency and Fermi velocity", "method": {"name": "r²SCAN", "program": "The DFT code and BoltzTraP2 26.3.1", "known_error": "In our tests on 28 metals, its plasma frequencies missed the measured ones by 13% in the median and were mostly too high, most of all in the magnets Fe and FeSn, at 1.7 and 2.6 times the measured."}, "notes": ["BoltzTraP2 interpolated the bands from 450 irreducible k-points. The sums over the Fermi surface are at 300 K, without spin–orbit coupling. The plasma frequency is Drude's, unscreened. All electrons are taken to have one mean free path λ, which isn't calculated. Correlations that make electrons heavier are left out.", "These are the figures of the magnetic order that is given, and can change much with that order.", "The remaining notes are on the crystal's structure and ground state.", "r²SCAN puts the magnetic metals Cr, Fe and Co too low in energy beside many of their compounds, so one that has been made can seem unstable, most of all where that element is among its competing phases.", "r²SCAN can give a metal moments that are too large, or that the real one lacks, and can choose the wrong order."], "structure": {"cell": {"a": 4.208, "c": 6.021}, "sites": [["V", "2g", 0, 0.5, 0.2472], ["Mn", "1a", 0, 0, 0], ["Co", "1c", 0.5, 0.5, 0.5], ["Ir", "1b", 0.5, 0.5, 0], ["Ir", "1d", 0, 0, 0.5], ["Ga", "2g", 0, 0.5, 0.7403]], "relaxed_in": "r²SCAN", "starting_structure": "a calculated one from the Open Quantum Materials Database"}, "values": {"plasma_frequency_eV": 3.11, "rms_fermi_velocity_1e5_m_per_s": 3.13, "resistivity_times_mean_free_path_1e-16_ohm_m2": 16.6, "lowest_plasma_frequency_eV": 2.91, "highest_plasma_frequency_eV": 3.21, "resistivity_times_mean_free_path_along_best_axis_1e-16_ohm_m2": 15.2, "resistivity_times_mean_free_path_along_worst_axis_1e-16_ohm_m2": 20.3, "spin_polarisation_of_current_percent": 20}, "ground_state": {"method": "r²SCAN", "program": "dft", "energy_above_hull_meV_per_atom": 24, "magnetic_order": "ferrimagnetic"}, "notes_on_the_results": {"notes": ["The plasma frequency is 3.21 eV in the ab plane and 2.91 along c, with a root mean square of 3.11.", "The resistivity times λ is 15.2 × 10⁻¹⁶ Ω m² in the ab plane and 20.3 along c, with a harmonic mean of 16.6.", "The mean plasma frequency is 2.41 eV for the majority spin and 1.97 eV for the minority spin, which add in squares. In these sums the two spins have 0.35 and 0.15 states per eV and atom, with root-mean-square velocities of 2.89 and 3.64 × 10⁵ m/s. With one relaxation time, the current's spin polarisation is 20%, in favour of the majority spin."]}, "run_times": {"this_property": ["r²SCAN single point with band energies, 5 runs (8 atoms, 810 k-points, spin-polarised): from 17 s (bands at 75 k-points) to 44 s (bands at 320 k-points) on 16 vCPUs (AMD EPYC), summing to 2.4 min.", "BoltzTraP2, band interpolation and Boltzmann transport, 3 runs (8 atoms, 13 bands): from 5 s (75 irreducible k-points) to 8 s (450 irreducible k-points) on 4 vCPUs (AMD EPYC), summing to 19 s.", "Together these used 40 vCPU-minutes."]}}